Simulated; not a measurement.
{"formula": "Fe2OCl2", "space_group": "Fddd", "property": "relaxed structure and formation energy", "method": {"name": "r²SCAN+U (U = 2.5 eV on Fe)", "program": "dft", "known_error": "On oxides and halides with a U in our tests, it missed measured formation enthalpies by 0.03 eV per atom and volumes by 1% on average. Its competing phases and elements may have used any of our builds. Put on one zero, their energies agreed within 0.13 meV per atom in nine of ten, but about one magnetic run in fifty ended in another state."}, "notes": ["A learned potential took the relaxation's first steps, and DFT finished it. No distortion of lower symmetry was looked for, except any that an order of spins or orbitals brings, so the crystal may be unstable against one.", "The hull is built from a list of measured and predicted phases of these elements, in the same method. Most of those were relaxed by a learned potential and then loosely by DFT, which in a few left the potential's cell as it was.", "The energies of the metals with a U, and of O₂, F₂ and Cl₂, each have a shift that is fitted to measured formation enthalpies.", "The formation energy is relative to Fe's fitted energy, O₂'s fitted energy and Cl₂'s fitted energy.", "Our list of phases has no other structure of this formula, so none was compared.", "In our tests on five chlorides and bromides, the gap in r²SCAN with a U was up to 1.5 eV too narrow.", "r²SCAN+U can choose the wrong magnetic order, or give one to a crystal that really has none."], "caution": "Some of these results are doubtful; see the notes after them.", "values": {"formation_energy_eV_per_atom": -1.288, "energy_above_hull_meV_per_atom": 15, "band_gap_eV": 3.0, "gap_is_direct": true, "least_direct_gap_eV": 3.0, "density_g_per_cm3": 3.88, "volume_Å3_per_atom": 17.0, "magnetic_order": "antiferromagnetic", "kind_of_order_is_decided_in_this_method": true, "net_moment_μB_per_formula_unit": 0.0, "dimensions_of_bonding": 3, "is_polar": false, "nearest_neighbours_Å": {"Fe–O": 2.01, "Fe–Cl": 2.51}, "neighbours": {"Fe": "2 O at 2.01 Å (180° apart) and 4 Cl (2 at 2.51 and 2 at 2.75 Å) [FeO₂Cl₄ octahedron, angles 81 to 99°]", "O": "4 Fe at 2.01 Å", "Cl": "4 Fe (2 at 2.51 and 2 at 2.75 Å)"}, "shortest_distances_of_other_pairs_Å": {"Fe–Fe": 2.96}, "lowest_mixture_of_other_formulas": [{"formula": "FeCl2", "space_group": "C2/m", "share_of_atoms": 0.6, "formation_energy_eV_per_atom": -1.209, "structure_is_from": "the Materials Project"}, {"formula": "Fe3O4", "space_group": "Imma", "share_of_atoms": 0.35, "formation_energy_eV_per_atom": -1.65, "structure_is_from": "the Materials Project"}, {"formula": "Fe", "share_of_atoms": 0.05}], "energy_above_that_mixture_meV_per_atom": 15}, "structure": {"origin_choice": 2, "cell": {"a": 6.21, "b": 10.069, "c": 10.875}, "sites": [["Fe", "16c", 0, 0, 0], ["O", "8a", 0.125, 0.125, 0.125], ["Cl", "16f", 0.125, 0.4448, 0.125]], "relaxed_in": "r²SCAN+U (U = 2.5 eV on Fe)", "before_relaxation": {"source": "a calculated one from the Alexandria database", "space_group": "Fddd", "origin_choice": 2, "cell": {"a": 6.346, "b": 10.299, "c": 10.995}, "sites": [["Fe", "16c", 0, 0, 0], ["O", "8a", 0.125, 0.125, 0.125], ["Cl", "16f", 0.125, 0.4414, 0.125]]}}, "notes_on_the_results": {"notes": ["Through its 2 O and 4 Cl, Fe shares faces with 2 Fe, edges with 2 Fe, and corners with 8 Fe (Fe–O/Cl–Fe 133 to 157°).", "The relaxed crystal is itself among the listed phases, one from Alexandria.", "The lowest calculated mixture of competing phases rests on the fitted energy of Fe, with which that metal's compounds are usually off by 0.1 eV for each of its atoms, and seldom by over 0.3. Alloys and other metal-rich compounds of Fe are left out in r²SCAN+U, and one of them might lower the mixture.", "Occupations of the d shells' natural orbitals, out of 1 for each spin, with U = 2.5 eV on Fe: Fe, majority 1.00 × 3, 0.99, 0.98 and minority 0.99, 0.16, 0.06, 0.05, 0.04.", "The electrons with a U may settle in several states, and this is the lowest that a search found in this cell.", "The band gap is direct, at the zone-boundary point k = (0, 1, 0). The valence bands are as high at a point near k = (0, 0.71, 0), to within 0.01 eV. Here k is in the reciprocal axes of the conventional cell."]}, "run_times": {"relaxation_and_ground_state": ["The learned potential PET-OMat, first guess at the structure, which DFT may not use (10 atoms): 9 s on 4 vCPUs (AMD EPYC).", "r²SCAN+U single point, 18 runs: from 7 s (10 atoms, 32 k-points, light settings) to 35 s (10 atoms, 240 k-points, spin-polarised) on 4 vCPUs (Intel Xeon), summing to 5.6 min.", "r²SCAN+U single point (10 atoms, 240 k-points, spin-polarised): 15 s on 16 vCPUs (Intel Xeon).", "r²SCAN+U search for the lowest filling of the orbitals, 2 runs (10 atoms, 3×3×3 k-mesh, spin-polarised, light settings): 20 to 66 s each on 4 vCPUs (Intel Xeon).", "r²SCAN+U relaxation (10 atoms, 63 k-points, spin-polarised, 6 steps): 31 s on 4 vCPUs (Intel Xeon).", "r²SCAN+U relaxation (10 atoms, 63 k-points, spin-polarised, 6 steps): 18 s on 16 vCPUs (Intel Xeon).", "r²SCAN+U single point with band energies, 3 runs (10 atoms, 240 k-points, spin-polarised): from 7 s (bands at 17 k-points) to 39 s (bands at 18 k-points) on 16 vCPUs, summing to 55 s.", "Together these used 54 vCPU-minutes."]}}